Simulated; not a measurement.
{"formula": "Fr2Pd3Po4", "space_group": "Fmmm", "property": "orbital make-up of the electronic states", "method": {"name": "r²SCAN+rVV10, with Löwdin's projections of the states", "program": "our DFT code", "known_error": "In our tests on 61 crystals, our DFT code and VASP agreed within 0.05 eV on a centre and 1 point on a share nine times in ten, but another choice of orbitals often changes a share by 10 to 60% of itself, and typically moves a centre by 0.1 eV, or by 0.3 for an early metal's d and 0.7 for a metal's p."}, "notes": ["Our DFT code projects the states on free atoms' orbitals, made orthogonal by Löwdin's method, and our own script averages over energy, so counts and shares are approximate.", "A shell's centre is the mean energy of the middle 80% of its filled states, over all its element's atoms, and its marks are the means around their 10% and 90% points. Its count includes its share of the bonds, so a formally empty shell has one too.", "Energies are from the valence-band top, and states are counted down to −12 eV, or −17 for Po 6p. A shell may have gaps between its marks, so its centre is a mean and needn't be a level. Weight in a distant band can pull a mark far out, and the centre too.", "The shares of the highest filled and the lowest empty state are means over any states that are degenerate with them. Those within 0.3 eV can differ, since a flatter band nearby can outweigh that state.", "The rest of the states lies in shells that aren't named, such as most elements' outer s, or in no orbital, as between the atoms. Most metals' empty p shells aren't projected on, so their neighbours' counts and shares take in part of that weight.", "These states are calculated without spin–orbit coupling, which would split Po 6p, and could mix or swap the make-up of the band edges.", "The remaining notes are on the crystal's structure and ground state.", "Nearly all the compounds of Fr and Po from which the hull is built are copies of like elements' compounds, so a missing competing phase is likelier than usual.", "The ground state's two gaps alone don't show whether spin–orbit coupling has inverted the bands.", "Without spin–orbit coupling, the gap in r²SCAN+rVV10 of a compound of Pb, Bi or Po can be far wider than the real one, as it is in PbTe and Bi₂Te₃.", "With spin–orbit coupling a gap in r²SCAN+rVV10 is usually too narrow, unless the bands are inverted, so it needn't be nearer the real one than the gap without."], "structure": {"cell": {"a": 7.058, "b": 12.27, "c": 14.611}, "sites": [["Fr", "8i", 0, 0, 0.361], ["Pd", "4a", 0, 0, 0], ["Pd", "8e", 0.25, 0.25, 0], ["Po", "16m", 0, 0.1673, 0.1228]], "relaxed_in": "r²SCAN+rVV10", "starting_structure": "a guess, made by putting other elements into another crystal's structure, with its cell estimated from like compounds, by learned potentials and a fit to DFT's volumes"}, "values": {"filled_shells": {"Pd 4d": {"electrons_per_atom": 9.2, "centre_eV": -2.66, "lower_mark_eV": -4.1, "upper_mark_eV": -1.4}, "Po 6p": {"electrons_per_atom": 4.4, "centre_eV": -2.64, "lower_mark_eV": -4.6, "upper_mark_eV": -0.7}}, "shares_within_0.3_eV_of_the_valence_band_top_percent": {"Po 6p": 76, "Pd 4d": 21, "the rest": 3}, "shares_within_0.3_eV_of_the_conduction_band_bottom_percent": {"Po 6p": 53, "Pd 4d": 29, "the rest": 18}, "shares_of_the_highest_filled_state_percent": {"Po 6p": 80, "Pd 4d": 18, "the rest": 2}, "shares_of_the_lowest_empty_state_percent": {"Po 6p": 47, "Pd 4d": 29, "the rest": 23}}, "ground_state": {"method": "r²SCAN+rVV10", "program": "our DFT code", "energy_above_hull_meV_per_atom": 0, "magnetic_order": "none"}, "run_times": {"this_property": ["Our DFT code, r²SCAN+rVV10 single point with density of states (9 atoms, 5×5×5 k-mesh, 10×10×10 k-mesh for the density of states): 67 s on 16 vCPUs (Intel Xeon)."]}}